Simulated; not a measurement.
{"formula": "La4SnSb2", "space_group": "I-42d", "property": "relaxed structure and formation energy", "method": {"name": "r²SCAN+rVV10", "program": "dft"}, "notes": ["A learned potential took the relaxation's first steps, and DFT finished it. No distortion of lower symmetry was looked for, except any that an order of spins or orbitals brings, so the crystal may be unstable against one.", "The values with spin–orbit coupling rest on a further run, with no atom moved. All the others leave it out.", "The hull is built from a list of measured and predicted phases of these elements, in the same method. Most of those were relaxed by a learned potential and then loosely by DFT, which in a few left the potential's cell as it was.", "The states at the Fermi level are averaged over about 0.1 eV.", "The formation energy is relative to double hcp La, grey Sn and rhombohedral Sb.", "Our list of phases has no other structure of this formula, so none was compared.", "The relaxed crystal is itself among the listed phases, one from the Materials Project."], "values": {"formation_energy_eV_per_atom": -1.205, "energy_above_hull_meV_per_atom": 1, "cohesive_energy_eV_per_atom": 4.92, "band_gap_eV": 0.0, "states_at_fermi_level_per_eV_per_atom": 1.09, "unenhanced_sommerfeld_coefficient_mJ_per_K2_per_mol_of_atoms": 2.56, "density_g_per_cm3": 6.65, "volume_Å3_per_atom": 32.73, "magnetic_order": "none", "formation_energy_with_spin_orbit_eV_per_atom": -1.209, "band_gap_with_spin_orbit_eV": 0.0, "states_at_fermi_level_with_spin_orbit_per_eV_per_atom": 1.09, "dimensions_of_bonding": 3, "is_polar": false, "nearest_neighbours_Å": {"La–Sb": 3.22, "La–Sn": 3.23}, "neighbours": {"La": "4 Sb at 3.22 to 3.51 Å, 2 Sn at 3.23 and 3.49 Å and 3 La (1 at 3.73, 1 at 3.74 and 1 at 3.77 Å)", "Sn": "8 La (4 at 3.23 and 4 at 3.49 Å)", "Sb": "8 La at 3.22 to 3.51 Å"}, "lowest_mixture_of_other_formulas": [{"formula": "La5Sn2Sb2", "space_group": "Cmce", "share_of_atoms": 0.643, "formation_energy_eV_per_atom": -1.174, "structure_is_from": "Alexandria"}, {"formula": "La4Sb3", "space_group": "I-43d", "share_of_atoms": 0.25, "formation_energy_eV_per_atom": -1.338, "structure_is_from": "the Materials Project"}, {"formula": "La2Sb", "space_group": "I4/mmm", "share_of_atoms": 0.107, "formation_energy_eV_per_atom": -1.091, "structure_is_from": "the Materials Project"}], "energy_above_that_mixture_meV_per_atom": 1}, "structure": {"cell": {"a": 9.708, "c": 9.724}, "sites": [["La", "16e", 0.0695, 0.1789, 0.3039], ["Sn", "4a", 0, 0, 0], ["Sb", "8d", 0.3751, 0.25, 0.125]], "relaxed_in": "r²SCAN+rVV10", "before_relaxation": {"source": "a calculated one from the Materials Project", "space_group": "I-42d", "cell": {"a": 9.757, "c": 9.77}, "sites": [["La", "16e", 0.0688, 0.1795, 0.304], ["Sn", "4a", 0, 0, 0], ["Sb", "8d", 0.3755, 0.25, 0.125]]}}, "notes_on_the_results": {"notes": ["Weak moments appear on a coarse mesh of k-points, but not on the finest."], "on_the_method": {"known_error": "On compounds with a large volume per atom in our tests, it missed measured formation enthalpies by 0.06 eV per atom and volumes by 1.7% on average. Its competing phases and elements may have used any of our builds. Put on one zero, their energies agreed within 0.13 meV per atom in nine of ten, but about one magnetic run in fifty ended in another state."}}, "run_times": {"relaxation_and_ground_state": ["The learned potential PET-MAD, first guess at the structure, which DFT may not use (14 atoms): 22 s on 4 vCPUs (Intel Xeon).", "r²SCAN+rVV10 single point, 2 runs (14 atoms): 28 s (5×5×5 k-mesh, light settings) and 40 s (3×3×3 k-mesh, spin-polarised) on 4 vCPUs (AMD EPYC).", "r²SCAN+rVV10 single point, 10 runs (14 atoms, spin-polarised): from 16 s (5×5×5 k-mesh, light settings) to 68 s (192 k-points) on 16 vCPUs (AMD EPYC), summing to 5.6 min.", "r²SCAN+rVV10 relaxation, 2 runs (14 atoms, 5×5×5 k-mesh, spin-polarised, 5 steps): 85 s to 1.8 min each on 16 vCPUs (AMD EPYC).", "r²SCAN+rVV10 single point with band energies (14 atoms, 5×5×5 k-mesh, bands at 59 k-points): 40 s on 16 vCPUs (AMD EPYC).", "r²SCAN+rVV10 single point with density of states (14 atoms, 45 k-points, 360-point k-mesh for the density of states): 21 s on 16 vCPUs (AMD EPYC).", "r²SCAN+rVV10+SOC single point with density of states (14 atoms, 45 k-points, 360-point k-mesh for the density of states): 88 s on 16 vCPUs (AMD EPYC).", "Together these used 3.1 vCPU-hours."]}}